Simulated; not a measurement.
{"step": "CH2NC* → CH2* + CN*", "face": "CoSi(100)", "about": "Part of a network of reactions for the thermal atomic layer deposition of CoSi on itself. The slab was cut from the crystal at rev-vdW-DF2's lattice (a = 4.419 Å), and is 7.5 Å thick, with its lowest 50% of atoms held and Co and Si outermost. In rev-vdW-DF2 it had the lowest surface energy, by only 1 to 3%, of 29 endings of 6 low-index faces that aren't polar, each in its smallest cell, at chemical potentials midway between those of the film's equilibria with its two neighbouring solids. In rev-vdW-DF2's tests of this slab with Cl, CO and an adatom, a finer k-mesh than the energies' moved an energy of adsorption by up to 0.008 eV (0.5%), a wider cell (where the site was the same) by 0.005 eV (0.3%), and more held layers by 0.01 eV (0.7%), where the percentages are of those energies' mean size. The clean slab has no moment in rev-vdW-DF2, but r²SCAN+rVV10 has a magnetic state that is 20 meV an atom lower, which isn't used.", "method": "Plane-wave PAW DFT in our DFT code. rev-vdW-DF2 made the structures and vibrations, from starts that learned potentials proposed, and r²SCAN+rVV10, optB88-vdW and RPBE are single points on those structures. optB88-vdW is close kin to rev-vdW-DF2, so their agreement shows little, and RPBE has no dispersion, so it binds large fragments too weakly. A star marks what is adsorbed. Each fragment is alone in its cell on a clean face, where a film that grows is crowded and rough. Energies are electronic, with no zero-point energy unless they say so. The slab is Co48Si48, with its lowest 48 atoms held, in a cell of 1.17 nm² by 22.5 Å, with a dipole correction. Its k-mesh is 2×2 shifted for structures and 3×3 for energies, which are extrapolated from a Gaussian smearing of 0.2 eV. Each energy had a search for lower electronic states. rev-vdW-DF2's also tested for a magnet, and the other methods have spin only where it found one. Wavenumbers are with the slab held still, so by the reduced mass the stretch of a bond to one of its atoms is too low, by up to about half where that atom is much the lighter. Reactants and products are each at their lowest found, and apart, from runs that aren't among those timed here. Atoms count as bonded within 1.22 times the sum of their covalent radii plus 0.1 Å, and hollows of different stacking aren't told apart.", "search": "The learned potential PET-MAD began 18 scans and 40 guesses with the bonds half made, and refined the lowest, which it also tried at 24 other places. Another learned potential climbed from 32 copies of the lowest tops. DFT tried 4 of the lowest paths, and a lower one may exist. Moves between sites and conformers are taken to be faster than the step. One calculator jumped between all these structures, which is the likely cause of any warning on its trajectory's energy.", "known_errors": ["Against 15 barriers of small molecules on Ru, Rh, Ir and NiAl, derived from measurements (three are those of functionals that match molecular beams, one of them RPBE), the mean absolute error was 0.41 eV (46% of the mean size) in rev-vdW-DF2, 0.50 (55%) in r²SCAN+rVV10, 0.35 (39%) in optB88-vdW and 0.16 (18%) in RPBE. On average rev-vdW-DF2 put the 7 from the gas 0.56 eV (77%) too low, the 5 splittings on the surface 0.29 eV (31%) too low and the 3 recombinations 0.28 eV (22%) too high. In rev-vdW-DF2, 29 differences between them of over 0.2 eV (0.87 on average) were 58% off, and 86% had the right sign. So rev-vdW-DF2 missed our pass mark (0.2 eV and 25%, with differences under 50% off and 85% right in sign). RPBE met it. Trends between faces are barely tested. No measured case had a halogen, a precursor or a large ligand, or was on Mo or a silicide.", "A random 162 steps were searched again on PET-MAD alone, about three times as hard and from another seed. In rev-vdW-DF2 its top was over 0.1 eV lower (about 14% of a typical barrier) in 24, and that much higher in 11. Only 10 of the lower ones were converged saddles that lead to the products, and those were at most 0.5 eV lower.", "As a test of the program alone, VASP made r²SCAN+rVV10 single points on the same structures for 1099 steps of smaller fragments without spin. Its barriers differed from our DFT code's by a mean 0.004 eV (0.6% of their mean size), and by at most 0.03."], "outcome": "The top is a saddle that was converged on DFT's forces, with a negative curvature along its mode. DFT relaxations from its two sides gave the structures before and after it. Those could stop at 0.05 eV/Å, so either may be a shelf and no true minimum.", "top_above_the_reactants_eV": {"rev-vdW-DF2": 1.04, "r²SCAN+rVV10": 1.06, "optB88-vdW": 1.02, "RPBE": 1.01, "range": "0.05 eV, 5% of their mean size (0.04 eV without RPBE)"}, "reaction_energy_eV": {"rev-vdW-DF2": 0.02, "r²SCAN+rVV10": -0.08, "optB88-vdW": -0.01, "RPBE": -0.04, "range": "0.10 eV, of values near zero (0.10 eV without RPBE)", "signs": "too near zero to tell"}, "rates": {"about": "By transition-state theory, at kT/h over the highest in free energy of the top and the two sides, with no tunnelling, diffusion or count of equivalent paths. Where two fragments meet, a constant is per site, and is to be multiplied by both coverages. The adsorbate's atoms vibrate harmonically on a rigid slab, with imaginary modes and those under 50 cm⁻¹ raised to that, which understates the entropy of what is loosely bound.", "°C": [200, 300, 400], "forward": {"rev-vdW-DF2_zero_point_change_to_the_top_eV": -0.11, "rev-vdW-DF2_prefactor_over_the_top_at_300_°C_per_s": "1.3e+13", "log10_rate_constant_per_s": {"rev-vdW-DF2": [3.1, 4.9, 6.2], "r²SCAN+rVV10": [2.9, 4.8, 6.1], "optB88-vdW": [3.3, 5.1, 6.3], "RPBE": [3.4, 5.1, 6.4], "range": [0.5, 0.3, 0.3], "range_without_RPBE": [0.4, 0.3, 0.2]}}, "backward": {"rev-vdW-DF2_zero_point_change_to_the_top_eV": -0.03, "rev-vdW-DF2_prefactor_over_the_top_at_300_°C_per_s": "1.5e+13", "log10_rate_constant_per_s": {"rev-vdW-DF2": [2.6, 4.5, 5.8], "r²SCAN+rVV10": [1.4, 3.5, 5.0], "optB88-vdW": [2.5, 4.4, 5.7], "RPBE": [2.3, 4.2, 5.6], "range": [1.2, 1.0, 0.8], "range_without_RPBE": [1.2, 1.0, 0.8]}}}, "in_rev-vdW-DF2": {"apart": {"CH2NC*": "C to 1 Co; C to 1 Si", "CH2*": "C to 1 Co and 1 Si", "CN*": "C to 1 Co and 1 Si; N to 1 Si"}, "along_the_path": {"before": {"eV_against_the_top_on_the_structures_mesh": -0.87, "parting_N2–C3_Å": 1.48, "bonded": "C to 1 Co; C to 1 Si"}, "top": {"eV_against_the_top_on_the_structures_mesh": 0.0, "parting_N2–C3_Å": 2.04, "bonded": "C to 1 Co; C to 1 Co and 1 Si"}, "after": {"eV_against_the_top_on_the_structures_mesh": -0.91, "parting_N2–C3_Å": 3.76, "bonded": "C to 1 Co; C to 1 Co and 1 Si"}}, "at_the_top": {"bonds_to_the_slab_Å": {"C1–Co(s)": [1.81], "C3–Si(s)": [1.88], "C3–Co(s)": [2.21]}, "own_bonds_Å": {"C1–N2": 1.2, "C3–H4": 1.11, "C3–H5": 1.09}, "bader_charge_e": -1.09, "bader_charges_e": {"C1": 0.58, "N2": -1.14, "C3": -0.68, "H4": 0.07, "H5": 0.08}, "work_function_eV": {"clean": 4.79, "with_it": 5.16}, "d_band_centre_of_the_bonded_atoms_when_clean_eV": -1.05, "largest_move_of_a_slab_atom_Å": 0.13, "wavenumbers_cm-1": "491i 78 132 250 370 398 439 545 636 705 873 1291 1842 2830 3066", "structure_Å": "C1 0.00 0.00 1.72; N2 -0.68 0.48 2.59; C3 -2.30 1.21 1.60; H4 -2.06 2.24 1.96; H5 -3.08 0.72 2.19; Co(s) 0.51 -0.50 0.06; Si(s) -1.66 0.49 -0.01; Co(s) -2.67 2.70 0.01"}}, "run_times": ["a search for a fragment's poses with the learned potential PET-MAD (101 atoms): 512 s on 16 vCPUs (Intel Xeon).", "a search for a step's saddles with the learned potential PET-MAD (101 atoms): 1,413 s on 16 vCPUs (AMD EPYC).", "rev-vdW-DF2 search for a saddle and its ends in our DFT code, with the learned potential PET-MAD choosing the steps, 2 runs (101 atoms): 540 to 1,086 s each on 16 vCPUs (AMD EPYC).", "rev-vdW-DF2 relaxation of a slab in our DFT code (96 atoms): 26 s on 16 vCPUs (AMD EPYC).", "rev-vdW-DF2 single point on a slab in our DFT code, with a search for lower electronic states, 3 runs (96 to 101 atoms): 20 to 599 s each on 16 vCPUs (AMD EPYC).", "r²SCAN+rVV10 single point on a slab in our DFT code, with a search for lower electronic states, 2 runs (96 to 101 atoms): 140 to 251 s each on 16 vCPUs (AMD EPYC).", "optB88-vdW single point on a slab in our DFT code, with a search for lower electronic states, 2 runs (96 to 101 atoms): 38 to 112 s each on 16 vCPUs (AMD EPYC).", "RPBE single point on a slab in our DFT code, with a search for lower electronic states, 2 runs (96 to 101 atoms): 33 to 75 s each on 16 vCPUs (AMD EPYC).", "searches for saddles and their ends with a learned potential, and not DFT (101 atoms): 25 s on one shared H100.", "rev-vdW-DF2 force constants of an adsorbate by finite differences in our DFT code (101 atoms): 727 s on 16 vCPUs (AMD EPYC)."]}